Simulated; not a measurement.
{"material": "amorphous SiO₂/largely crystalline HfO₂ with an oxide layer of 75% Ta and 25% Al", "family": "dipole layers between amorphous silica and largely crystalline hafnia", "design": {"dopant": "Al", "codopant": "Ta", "share": 75}, "added_cations_1e14_per_cm2": {"Al": 1.81, "Ta": 5.44}, "method": "Learned potentials made this structure. NEP89 quenched the two films, and PET-MAD relaxed them, and then, with every mass set to 25 u, melted the middle of the stack at 5000 K, held it at 3200 K for 4.5 ps, cooled it to 1400 K in 9 ps and then to 100 K, and relaxed it. r²SCAN at 500 eV (PAW, Γ point, dipole correction) then relaxed it for up to 12 steps, towards 0.12 eV/Å. Atoms tagged 0 stayed where the potentials put them, and those tagged 2 moved as one body. The undoped stacks' and crystalline oxides' values were calculated beforehand in the DFT code, with the same PAW files. A threshold shift is the vacuum step of a blank, which is the same stack with a layer of HfO₂, less this stack's.", "check_against_measurements": "This method missed its check: for six elements, differences between mean shifts were 0.32 V off, where 0.25 was allowed and predicting no change gives 0.44. That supports a large change's direction, and not its size. The other quantities are unchecked. Measured with Al alone, in other stacks: +40 mV for each 10¹⁴/cm² (Suarez-Segovia et al., IEEE Electron Device Letters), and +0.12 V for 0.56 nm of its oxide (Zheng et al., IEEE Transactions on Electron Devices, 2022).", "limits": "There is no silicon channel, gate metal or fixed charge, and the layer was put at the interface by hand. The potentials have no explicit long-range electrostatics. PET-MAD's energies favour large dipoles more than r²SCAN's do, so it probably exaggerates differences between layers. The slab's free faces can set its gap. The melt's height is fixed by an assumed volume for each oxide, which the added thickness mostly repeats.", "note": "This is one small glass. Its step scatters from glass to glass by 0.6 to 1.2 V, depending on the layer, so only the mean of many is a prediction. A state's shares are as the DFT code divides it among the atoms, and another division would give other shares.", "zero_of_the_shifts": "The blank only adds HfO₂ to HfO₂, which should shift nothing, yet its vacuum step lies 0.26 ± 0.05 V from that of the stack with no layer, for an unknown cause. So the zero of these shifts is unsure by about that much, and those from the blank were mostly more negative than the measured ones.", "threshold_shift_of_all_cells_V": {"mean": 0.017, "standard_error": 0.079, "cells": 126, "mean_from_the_stack_with_no_layer": 0.278}, "r2SCAN": {"vacuum_step_hafnia_less_silica_eV": -1.203, "slab_gap_eV": 3.686, "highest_filled_state_shares": {"Si": 0.0, "O": 0.93, "Hf": 0.07, "Ta": 0.0, "Al": 0.0}, "lowest_empty_state_shares": {"Si": 0.0, "O": 0.36, "Hf": 0.1, "Ta": 0.54, "Al": 0.0}, "threshold_shift_V": -0.341, "largest_force_left_eV_per_angstrom": 0.093, "dopants": {"Al": {"effective_coordination_number": 3.96, "oxygen_bond_angstrom": 1.778, "share_of_its_oxygens_on_Si": 0.0, "share_of_its_oxygens_on_Hf": 0.88}, "Ta": {"effective_coordination_number": 5.22, "oxygen_bond_angstrom": 1.951, "share_of_its_oxygens_on_Si": 0.09, "share_of_its_oxygens_on_Hf": 0.7}}, "Si_O_Si_bridges": 47, "oxygens_on_one_Si": 2, "O_O_bonds": 0}, "structure_from_the_learned_potentials": {"cell_angstrom": [10.5, 10.5, 29.0], "elements": "Si O Si Si Si O O O O Si O O Si O O O O O Si O O Si O O Si Si O Si O Si O O O O Si O O Si O Si O O O Si Si O Si Si Si O Si O O O Si O O O O O O O O Si O O O O O Si O O Hf O Hf O O O O O O Hf O O O Hf Hf O Hf O O Hf Hf Hf O O Hf O Hf O O Hf Hf Hf O Hf O O O Hf O O Hf Hf Hf O O O O O O Hf O O Hf O O O O O O O O O O Hf O O Hf Hf O O O O Ta Ta O O Ta O O O O O O O Ta Ta Ta O O O O O O O O O Al Al", "tags": "00001001110001000001110011011001110110111000011011000011100110111100100022121212221221212222211121112112212222112212212112211122222111111211111111111111111111111111111111", "positions_angstrom": [[8.664, 9.329, 6.002], [10.185, 8.838, 5.941], [7.684, 6.596, 5.855], [7.259, 2.282, 8.281], [7.822, 8.836, 11.36], [2.057, 10.131, 5.923], [5.978, 1.662, 7.487], [2.642, 5.706, 11.154], [4.414, 7.625, 11.675], [2.804, 2.388, 8.822], [9.453, 3.037, 5.008], [3.985, 9.291, 7.398], [4.941, 5.082, 6.028], [10.218, 10.381, 9.272], [10.035, 4.465, 7.257], [1.264, 8.725, 7.987], [8.048, 9.364, 7.522], [1.68, 3.224, 8.055], [7.469, 8.053, 8.322], [4.056, 10.361, 12.076], [3.542, 7.355, 9.261], [2.439, 10.206, 11.977], [6.226, 5.941, 5.512], [8.746, 0.332, 5.392], [5.249, 4.394, 8.973], [3.922, 6.503, 10.6], [8.416, 2.32, 7.166], [9.192, 0.729, 10.22], [4.151, 3.216, 9.108], [5.539, 1.998, 5.942], [4.389, 0.881, 5.671], [0.2, 6.022, 12.117], [0.142, 8.048, 10.492], [7.9, 1.373, 9.475], [3.386, 0.126, 6.713], [2.187, 2.004, 10.237], [0.553, 4.943, 9.717], [2.026, 5.938, 5.876], [8.682, 10.213, 11.38], [4.952, 9.166, 11.466], [6.728, 3.698, 8.905], [6.88, 1.986, 5.019], [7.811, 8.13, 5.254], [4.512, 8.522, 8.7], [0.859, 4.606, 8.171], [10.065, 1.911, 10.907], [1.089, 2.162, 11.397], [1.22, 8.806, 6.365], [1.15, 5.091, 11.225], [5.088, 5.422, 10.225], [9.922, 4.499, 5.628], [8.8, 5.603, 5.233], [1.813, 5.718, 7.477], [5.887, 7.891, 8.181], [10.118, 7.516, 11.972], [1.176, 3.661, 11.979], [6.433, 9.207, 12.076], [4.932, 5.23, 7.632], [3.539, 5.602, 5.41], [2.034, 9.722, 10.457], [1.586, 1.015, 12.42], [0.9, 5.006, 5.112], [4.95, 9.519, 9.886], [0.805, 9.183, 9.508], [7.754, 8.304, 9.843], [8.502, 7.547, 12.035], [4.967, 3.49, 5.718], [1.839, 7.519, 5.623], [10.398, 8.387, 13.286], [8.409, 1.913, 5.595], [7.998, 6.759, 7.47], [3.024, 1.074, 7.956], [6.292, 5.233, 22.466], [7.404, 3.484, 22.175], [4.506, 10.348, 19.748], [10.125, 10.481, 21.978], [7.696, 3.049, 14.64], [7.735, 1.734, 23.989], [4.105, 10.305, 17.804], [4.926, 1.731, 23.941], [10.124, 3.476, 21.974], [3.628, 10.481, 23.564], [8.844, 10.029, 18.164], [2.156, 10.48, 22.172], [7.406, 10.486, 22.176], [9.939, 7.059, 19.872], [1.04, 1.73, 22.455], [5.947, 5.286, 20.374], [1.042, 8.731, 22.457], [2.484, 8.732, 23.987], [2.483, 1.733, 23.981], [8.88, 3.481, 23.562], [1.042, 5.23, 22.456], [10.036, 3.384, 19.86], [6.451, 0.263, 19.095], [4.773, 7.71, 15.326], [6.293, 8.735, 22.464], [9.862, 8.878, 15.951], [7.319, 5.092, 18.854], [8.792, 5.249, 20.162], [4.876, 10.484, 21.981], [1.99, 5.25, 18.576], [4.682, 9.643, 16.116], [8.879, 10.483, 23.564], [7.737, 5.232, 23.992], [9.593, 0.36, 16.492], [10.178, 1.732, 23.934], [4.926, 5.232, 23.94], [2.154, 6.981, 22.174], [6.29, 1.734, 22.465], [5.285, 2.49, 16.857], [7.088, 4.913, 16.741], [3.629, 6.98, 23.566], [3.626, 3.481, 23.564], [10.131, 10.473, 19.816], [10.123, 6.98, 21.974], [4.926, 8.73, 23.937], [0.79, 5.244, 20.286], [2.483, 5.231, 23.986], [6.362, 8.746, 16.894], [3.725, 4.005, 18.098], [8.882, 6.981, 23.565], [7.736, 8.737, 23.991], [8.76, 1.724, 19.702], [4.597, 3.598, 19.886], [8.494, 7.055, 18.164], [4.875, 6.981, 21.981], [10.178, 5.229, 23.931], [4.875, 3.481, 21.982], [2.155, 3.483, 22.169], [10.178, 8.726, 23.933], [5.964, 8.6, 20.289], [0.688, 8.75, 20.247], [3.449, 8.672, 20.038], [0.692, 1.697, 20.393], [4.507, 7.064, 19.897], [3.376, 5.367, 20.091], [7.404, 6.984, 22.181], [7.321, 8.824, 18.797], [9.74, 6.946, 16.43], [8.861, 3.792, 18.107], [8.704, 8.687, 20.239], [5.958, 6.713, 18.301], [3.249, 6.945, 17.851], [8.717, 3.696, 16.163], [3.049, 6.848, 16.029], [0.553, 0.281, 15.015], [0.526, 0.678, 17.874], [6.257, 6.756, 16.308], [2.225, 9.127, 13.142], [7.747, 1.592, 16.781], [2.746, 8.922, 15.768], [7.83, 7.031, 15.445], [10.162, 2.42, 16.156], [4.765, 3.126, 14.516], [5.683, 0.36, 14.866], [3.8, 3.655, 16.186], [1.056, 9.043, 14.654], [6.146, 2.105, 15.26], [1.017, 3.468, 18.382], [2.532, 2.302, 16.168], [1.172, 7.121, 15.398], [4.647, 5.502, 15.831], [2.283, 5.029, 16.299], [9.71, 5.105, 15.599], [0.475, 6.598, 18.08], [4.02, 1.75, 20.059], [6.454, 3.168, 19.123], [1.132, 2.199, 17.169], [7.353, 1.693, 18.598]]}, "structure_after_r2SCAN": {"cell_angstrom": [10.5, 10.5, 29.0], "elements": "Si O Si Si Si O O O O Si O O Si O O O O O Si O O Si O O Si Si O Si O Si O O O O Si O O Si O Si O O O Si Si O Si Si Si O Si O O O Si O O O O O O O O Si O O O O O Si O O Hf O Hf O O O O O O Hf O O O Hf Hf O Hf O O Hf Hf Hf O O Hf O Hf O O Hf Hf Hf O Hf O O O Hf O O Hf Hf Hf O O O O O O Hf O O Hf O O O O O O O O O O Hf O O Hf Hf O O O O Ta Ta O O Ta O O O O O O O Ta Ta Ta O O O O O O O O O Al Al", "tags": "00001001110001000001110011011001110110111000011011000011100110111100100022121212221221212222211121112112212222112212212112211122222111111211111111111111111111111111111111", "positions_angstrom": [[8.664, 9.329, 6.002], [10.185, 8.838, 5.941], [7.684, 6.596, 5.855], [7.259, 2.282, 8.281], [7.826, 8.842, 11.351], [2.057, 10.131, 5.923], [5.978, 1.662, 7.487], [2.605, 5.755, 11.178], [4.413, 7.638, 11.657], [2.792, 2.376, 8.833], [9.453, 3.037, 5.008], [3.985, 9.291, 7.398], [4.941, 5.082, 6.028], [10.24, 10.369, 9.287], [10.035, 4.465, 7.257], [1.264, 8.725, 7.987], [8.048, 9.364, 7.522], [1.68, 3.224, 8.055], [7.469, 8.053, 8.322], [4.036, 10.359, 12.078], [3.533, 7.359, 9.253], [2.421, 10.154, 12.089], [6.226, 5.941, 5.512], [8.746, 0.332, 5.392], [5.23, 4.389, 8.977], [3.901, 6.511, 10.598], [8.416, 2.32, 7.166], [9.212, 0.732, 10.218], [4.128, 3.218, 9.129], [5.539, 1.998, 5.942], [4.389, 0.881, 5.671], [0.107, 5.933, 12.084], [0.094, 7.978, 10.452], [7.92, 1.378, 9.469], [3.386, 0.126, 6.713], [2.175, 1.932, 10.232], [0.557, 4.919, 9.716], [2.026, 5.938, 5.876], [8.693, 10.211, 11.37], [4.937, 9.183, 11.45], [6.71, 3.69, 8.907], [6.88, 1.986, 5.019], [7.811, 8.13, 5.254], [4.512, 8.522, 8.7], [0.859, 4.606, 8.171], [10.081, 1.905, 10.921], [1.11, 2.122, 11.416], [1.22, 8.806, 6.365], [1.141, 5.061, 11.224], [5.057, 5.418, 10.228], [9.922, 4.499, 5.628], [8.8, 5.603, 5.233], [1.813, 5.718, 7.477], [5.887, 7.891, 8.181], [10.109, 7.457, 11.951], [1.244, 3.63, 11.969], [6.426, 9.224, 12.037], [4.932, 5.23, 7.632], [3.539, 5.602, 5.41], [1.981, 9.626, 10.58], [1.571, 0.986, 12.47], [0.9, 5.006, 5.112], [4.926, 9.538, 9.873], [0.8, 9.146, 9.53], [7.769, 8.274, 9.849], [8.499, 7.586, 12.087], [4.967, 3.49, 5.718], [1.839, 7.519, 5.623], [10.538, 8.257, 13.27], [8.409, 1.913, 5.595], [7.998, 6.759, 7.47], [3.024, 1.074, 7.956], [6.294, 4.864, 22.634], [7.406, 3.114, 22.343], [4.518, 9.981, 19.911], [10.128, 10.112, 22.146], [7.698, 2.702, 14.825], [7.737, 1.365, 24.157], [4.114, 9.958, 17.964], [4.928, 1.362, 24.109], [10.126, 3.107, 22.142], [3.63, 10.112, 23.732], [8.875, 9.642, 18.317], [2.158, 10.111, 22.34], [7.408, 10.117, 22.344], [9.937, 6.693, 20.034], [1.043, 1.362, 22.623], [5.949, 4.92, 20.542], [1.044, 8.362, 22.625], [2.486, 8.363, 24.155], [2.485, 1.364, 24.149], [8.882, 3.112, 23.73], [1.044, 4.86, 22.624], [10.045, 3.014, 20.026], [6.472, -0.1, 19.271], [4.772, 7.349, 15.491], [6.295, 8.366, 22.632], [9.853, 8.542, 16.017], [7.324, 4.729, 19.031], [8.787, 4.895, 20.336], [4.878, 10.115, 22.149], [1.987, 4.892, 18.737], [4.697, 9.284, 16.289], [8.882, 10.114, 23.732], [7.739, 4.863, 24.16], [9.594, -0.008, 16.656], [10.18, 1.363, 24.102], [4.929, 4.863, 24.108], [2.157, 6.612, 22.342], [6.292, 1.365, 22.633], [5.29, 2.176, 17.019], [7.1, 4.542, 16.906], [3.631, 6.611, 23.734], [3.628, 3.112, 23.732], [10.154, 10.113, 19.976], [10.125, 6.611, 22.142], [4.928, 8.362, 24.105], [0.79, 4.878, 20.442], [2.485, 4.862, 24.154], [6.35, 8.369, 17.082], [3.703, 3.638, 18.259], [8.884, 6.612, 23.733], [7.738, 8.368, 24.159], [8.771, 1.346, 19.868], [4.596, 3.234, 20.048], [8.497, 6.695, 18.326], [4.877, 6.612, 22.149], [10.18, 4.86, 24.099], [4.877, 3.112, 22.15], [2.157, 3.114, 22.337], [10.18, 8.357, 24.101], [5.964, 8.231, 20.446], [0.685, 8.382, 20.405], [3.458, 8.308, 20.198], [0.7, 1.334, 20.556], [4.508, 6.695, 20.068], [3.373, 5.004, 20.256], [7.406, 6.616, 22.349], [7.341, 8.471, 18.972], [9.753, 6.615, 16.578], [8.846, 3.417, 18.294], [8.695, 8.307, 20.42], [5.938, 6.308, 18.454], [3.225, 6.601, 18.004], [8.717, 3.345, 16.343], [3.043, 6.497, 16.185], [0.62, -0.03, 15.236], [0.53, 0.322, 18.041], [6.255, 6.386, 16.481], [2.323, 9.128, 13.323], [7.736, 1.238, 16.963], [2.76, 8.572, 15.918], [7.824, 6.67, 15.611], [10.153, 2.061, 16.333], [4.742, 2.76, 14.679], [5.682, 0.005, 15.051], [3.782, 3.299, 16.338], [1.109, 8.759, 14.778], [6.142, 1.762, 15.428], [1.012, 3.11, 18.539], [2.519, 1.95, 16.33], [1.169, 6.807, 15.497], [4.639, 5.147, 16.012], [2.272, 4.684, 16.449], [9.72, 4.76, 15.8], [0.475, 6.246, 18.231], [4.036, 1.383, 20.228], [6.453, 2.798, 19.307], [1.125, 1.838, 17.33], [7.36, 1.34, 18.773]]}, "run_times": ["melt and quench of 2 cells with the learned potential PET-MAD, 64 runs (170 atoms): 2,696 to 5,265 s each on 4 vCPUs (AMD EPYC, Intel Xeon).", "r²SCAN relaxation, 128 runs (170 atoms): 122 to 1,030 s each on 16 vCPUs (AMD EPYC, Intel Xeon).", "HSE06 single point, 4 runs (170 atoms): 577 to 1,175 s each on 16 vCPUs (Intel Xeon)."]}